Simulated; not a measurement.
{"formula": "TaIrSi", "space_group": "Pnma", "property": "Seebeck coefficient against doping and temperature", "of": {"carriers": "electrons"}, "method": {"name": "Boltzmann equation at a constant relaxation time, on HSE06's bands with spin–orbit coupling, as our own script fitted them to its levels and r²SCAN's", "program": "The DFT code and BoltzTraP2 26.3.1", "known_error": "In our tests on five undoped semimetals at 300 K, it had the wrong sign in two, and missed the measured coefficients by 8 to 79 μV/K, while it gave another, Fe₂VAl, a false gap of about 1 eV. In later tests with the DFT code on ScAs and WSi₂, whose bands overlap by over 1 eV, it had the right signs, and missed their small coefficients by up to 7 μV/K. Our only test on a doped crystal whose bands overlap by over 0.1 eV in r²SCAN was Cu₃SbSe₄, which is really a semiconductor, and there it missed measured coefficients by up to 370 μV/K."}, "notes": ["BoltzTraP2 interpolated the bands from 726 k-points that symmetry leaves distinct, and misses further points near the edges by about 2 meV.", "Each mass is that of one parabolic band with as many electrons and the same conductivity or Seebeck coefficient. Those are of the electrons alone, and count the undoped crystal's own among them.", "The values without an axis are for grains of all orientations side by side.", "While one sign of carrier conducts, the coefficient depends on how the relaxation time changes with energy, and not on its length. The second set of values has scattering in proportion to the density of states, which in doped crystals missed measurements by more, nearly always falling short, and sometimes had the wrong sign. Among undoped semimetals it had the measured sign in CoSi, NbP, NbAs, TaAs and ScAs, but on r²SCAN's bands not in Fe₂VAl.", "Doping only moves the Fermi level in the static crystal's bands, which is crude at 10²¹ per cm³. Phonon drag and polarons are left out, and whether the crystal can be so doped or so heated isn't calculated."], "caution": "Some of these results are doubtful; see the notes after them.", "values": {"net_doping_per_cm3": [1e+18, 1e+19, 1e+20, 1e+21], "seebeck_coefficient_microvolt_per_K": {"300 K": [-3, -3, -3, -6], "600 K": [-6, -6, -6, -12], "900 K": [-8, -8, -9, -15]}, "seebeck_coefficient_with_scattering_by_density_of_states_microvolt_per_K": {"300 K": [-9, -9, -8, -7], "600 K": [-16, -16, -16, -12], "900 K": [-19, -19, -19, -13]}, "seebeck_coefficient_by_axis_microvolt_per_K": {"a": {"300 K": [0, 1, 1, 2], "600 K": [0, 0, 0, 0], "900 K": [-2, -2, -2, -3]}, "b": {"300 K": [-8, -8, -9, -14], "600 K": [-14, -14, -15, -24], "900 K": [-17, -17, -18, -28]}, "c": {"300 K": [2, 2, 2, 0], "600 K": [2, 2, 2, 0], "900 K": [3, 3, 3, -2]}}, "conductivity_over_relaxation_time_1e18_per_ohm_m_s": {"300 K": [63, 63, 63, 67], "600 K": [64, 64, 64, 68], "900 K": [65, 65, 66, 69]}, "conductivity_over_relaxation_time_by_axis_1e18_per_ohm_m_s": {"a": {"300 K": [62, 62, 62, 60], "600 K": [61, 61, 61, 61], "900 K": [61, 61, 61, 61]}, "b": {"300 K": [85, 85, 86, 100], "600 K": [88, 88, 89, 100], "900 K": [93, 93, 94, 100]}, "c": {"300 K": [42, 42, 42, 41], "600 K": [42, 42, 42, 41], "900 K": [42, 42, 42, 42]}}, "undoped_seebeck_coefficient_microvolt_per_K": {"300 K": -3, "600 K": -6, "900 K": -8}, "undoped_seebeck_coefficient_with_scattering_by_density_of_states_microvolt_per_K": {"300 K": -9, "600 K": -16, "900 K": -19}, "undoped_seebeck_coefficient_by_axis_microvolt_per_K": {"a": {"300 K": 0, "600 K": 0, "900 K": -2}, "b": {"300 K": -8, "600 K": -14, "900 K": -17}, "c": {"300 K": 2, "600 K": 2, "900 K": 3}}, "undoped_conductivity_over_relaxation_time_1e18_per_ohm_m_s": {"300 K": 63, "600 K": 64, "900 K": 65}, "undoped_conductivity_over_relaxation_time_by_axis_1e18_per_ohm_m_s": {"a": {"300 K": 62, "600 K": 61, "900 K": 61}, "b": {"300 K": 85, "600 K": 88, "900 K": 93}, "c": {"300 K": 42, "600 K": 42, "900 K": 42}}, "undoped_carriers_of_each_sign_per_cm3": {"300 K": 6e+20, "600 K": 6.8e+20, "900 K": 7.9e+20}, "fermi_level_above_the_conduction_band_bottom_eV": {"300 K": [0.25, 0.25, 0.26, 0.36], "600 K": [0.25, 0.25, 0.26, 0.36], "900 K": [0.25, 0.26, 0.26, 0.36]}, "conductivity_mass_in_electron_masses": {"300 K": [0.44, 0.44, 0.46, 0.6], "600 K": [0.49, 0.49, 0.51, 0.64], "900 K": [0.57, 0.57, 0.58, 0.7]}, "seebeck_mass_in_electron_masses": {"300 K": [0.83, 0.83, 0.82, 0.78], "600 K": [0.84, 0.84, 0.84, 0.8], "900 K": [0.84, 0.84, 0.84, 0.81]}, "highest_power_factor_over_relaxation_time_1e10_W_per_m_K2_s": {"300 K": 0.27, "600 K": 0.98, "900 K": 1.7}, "doping_at_that_power_factor_per_cm3": {"300 K": 1e+21, "600 K": 1e+21, "900 K": 1e+21}, "seebeck_coefficient_at_that_power_factor_microvolt_per_K": {"300 K": -6, "600 K": -12, "900 K": -15}, "overlap_of_these_bands_eV": 0.52}, "structure": {"cell": {"a": 6.401, "b": 3.78, "c": 7.275}, "sites": [["Ta", "4c", 0.024, 0.25, 0.1714], ["Ir", "4c", 0.145, 0.25, 0.5654], ["Si", "4c", 0.2686, 0.25, 0.8758]], "relaxed_in": "r²SCAN", "starting_structure": "a measured one from the Crystallography Open Database"}, "ground_state": {"method": "r²SCAN", "program": "dft", "energy_above_hull_meV_per_atom": 0, "magnetic_order": "none"}, "notes_on_the_results": {"notes": ["The bands are r²SCAN's, corrected by a fit to HSE06's own levels at 54 k-points. Near the edges the fit misses a point that is left out of it by about 17 meV, on average.", "The bands have an overlap of 0.52 eV, against an overlap of 0.42 eV in r²SCAN with spin–orbit coupling. A narrow gap or an overlap can change much with the method, and these results with it.", "Within 0.3 eV of their bottom, the conduction bands have minima at a point near k = (0.32, 0, 0.44) (4 valleys). Here k is in the reciprocal axes of the conventional cell. Valleys with a barrier of under 15 meV between them count as one.", "If the real crystal has a gap, even HSE06 may leave it too narrow or closed, since the structure was relaxed without one, which can move the bonds that set it.", "The undoped crystal's own electrons and holes change the coefficient by 10 μV/K or more up to 10²¹ per cm³ at 300 K, up to 10²¹ at 600 K and up to 10²¹ at 900 K, and the second set's often at heavier doping and lower temperature too. Those values hang on the overlap, and on giving electrons and holes the same relaxation time.", "The undoped values hang on the overlap, and the coefficient above all on the assumption that electrons and holes have the same relaxation time.", "The highest power factor is sought among the dopings of 10¹⁷ to 10²¹ per cm³ that give the coefficient the carriers' own sign, and leave the Fermi level within 0.5 eV of the overlap. At 300, 600 and 900 K it is still rising at one of those limits. At 300, 600 and 900 K its coefficient is under 100 μV/K in size, so the carriers' own conduction of heat would leave a poor thermoelectric."]}, "run_times": {"this_property": ["r²SCAN+SOC single point with band energies, 13 runs (12 atoms, 320 k-points): from 23 s (bands at 12 k-points) to 47 s (bands at 87 k-points) on 16 vCPUs (AMD EPYC), summing to 7.6 min.", "Gaussian-process model of a hybrid's correction to the bands, 4 runs: 2 to 3 s each on 4 vCPUs (Intel Xeon), summing to 9 s.", "HSE06+SOC single point with band energies, 4 runs (12 atoms, 45 k-points, light settings): from 7.0 min (bands at 9 k-points) to 9.4 min (bands at 12 k-points) on 16 vCPUs (AMD EPYC), summing to 33 min.", "BoltzTraP2, band interpolation and Boltzmann transport (12 atoms, 11 bands, 726 irreducible k-points): 23 s on 4 vCPUs (Intel Xeon).", "BoltzTraP2, band interpolation and search for valleys (12 atoms, 11 bands, 726 irreducible k-points): 18 s on 4 vCPUs (Intel Xeon).", "Together these used 11 vCPU-hours."]}}